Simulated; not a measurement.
{"formula": "LiBiB2O5", "space_group": "C2/c", "property": "relaxed structure and formation energy", "method": {"name": "r²SCAN", "program": "dft", "known_error": "On oxides and halides in our tests, it missed measured formation enthalpies by 0.07 eV per atom and volumes by 1% on average. Its competing phases and elements may have used any of our builds. Put on one zero, their energies agreed within 0.13 meV per atom in nine of ten, but about one magnetic run in fifty ended in another state."}, "notes": ["A learned potential took the relaxation's first steps, and DFT finished it. No distortion of lower symmetry was looked for, except any that an order of spins or orbitals brings, so the crystal may be unstable against one.", "The values with spin–orbit coupling rest on a further run, with no atom moved. All the others leave it out. In our tests on four compounds of Pb, formation energies lay 0.12 eV per atom below measured enthalpies on average without the coupling, and 0.03 below with it.", "The hull is built from a list of measured and predicted phases of these elements, in the same method. Most of those were relaxed by a learned potential and then loosely by DFT, which in a few left the potential's cell as it was.", "Without spin–orbit coupling, which lowers free atoms of Tl, Pb, Bi and Po, the cohesive energy is too high.", "A label such as O1 counts that element's sites, in the structure's order.", "The formation energy is relative to bcc Li, rhombohedral Bi, α-rhombohedral B and O₂ molecules.", "With spin–orbit coupling a gap in r²SCAN is usually too narrow, so it needn't be nearer the real one than the gap without."], "values": {"formation_energy_eV_per_atom": -2.188, "energy_above_hull_meV_per_atom": 53, "cohesive_energy_eV_per_atom": 5.57, "band_gap_eV": 3.99, "gap_is_direct": false, "least_direct_gap_eV": 4.11, "density_g_per_cm3": 4.91, "volume_Å3_per_atom": 11.93, "magnetic_order": "none", "formation_energy_with_spin_orbit_eV_per_atom": -2.135, "band_gap_with_spin_orbit_eV": 3.55, "least_direct_gap_with_spin_orbit_eV": 3.68, "dimensions_of_bonding": 3, "is_polar": false, "nearest_neighbours_Å": {"B–O": 1.36, "Li–O": 2.03, "Bi–O": 2.21}, "neighbours": {"Li": "6 O (2 at 2.03, 2 at 2.06 and 2 at 2.64 Å)", "Bi": "7 O (6 at 2.21 to 2.57 and 1 at 2.99 Å)", "B": "3 O (1 at 1.36, 1 at 1.37 and 1 at 1.40 Å)", "O1": "2 B at 1.40 Å (120° apart) and 1 Bi at 2.99 Å", "O2": "1 B at 1.37 Å, 1 Li at 2.03 Å and 2 Bi at 2.38 and 2.57 Å", "O3": "1 B at 1.36 Å, 2 Li at 2.06 and 2.64 Å and 1 Bi at 2.21 Å"}, "shortest_distances_of_other_pairs_Å": {"Bi–B": 2.78, "Li–Bi": 3.2, "Li–Li": 3.61, "Bi–Bi": 3.95}, "lowest_mixture_of_other_formulas": [{"formula": "LiBO2", "space_group": "I-42d", "share_of_atoms": 0.444, "formation_energy_eV_per_atom": -2.562, "structure_is_from": "the Materials Project"}, {"formula": "Bi3B5O12", "space_group": "Pnma", "share_of_atoms": 0.318, "formation_energy_eV_per_atom": -2.15, "structure_is_from": "the Materials Project"}, {"formula": "Bi4O3(BO3)2", "space_group": "P2_1/c", "share_of_atoms": 0.238, "formation_energy_eV_per_atom": -1.764, "structure_is_from": "the Materials Project"}], "energy_above_that_mixture_meV_per_atom": 53}, "structure": {"cell": {"a": 7.492, "b": 9.655, "c": 6.361, "beta": 111.02}, "sites": [["Li", "4e", 0, 0.0887, 0.25], ["Bi", "4e", 0, 0.7568, 0.25], ["B", "8f", 0.1581, 0.3741, 0.2384], ["O", "4e", 0, 0.4466, 0.25], ["O", "8f", 0.1369, 0.2427, 0.1512], ["O", "8f", 0.1648, 0.0672, 0.691]], "relaxed_in": "r²SCAN", "before_relaxation": {"source": "a calculated one from the Alexandria database", "space_group": "C2/c", "cell": {"a": 7.544, "b": 9.733, "c": 6.618, "beta": 112}, "sites": [["Li", "4e", 0, 0.0923, 0.25], ["Bi", "4e", 0, 0.7587, 0.25], ["B", "8f", 0.1553, 0.3778, 0.231], ["O", "4e", 0, 0.4497, 0.25], ["O", "8f", 0.1312, 0.2471, 0.1424], ["O", "8f", 0.1668, 0.0633, 0.7003]]}}, "notes_on_the_results": {"notes": ["Through its 6 O, Li shares edges with 2 Li and 3 Bi, and corners with 2 Bi and 6 B. Through its 7 O, Bi shares edges with 3 Li, 2 Bi and 2 B, and corners with 2 Li and 4 B. Through its 3 O, B shares an edge with 1 Bi, and corners with 3 Li, 2 Bi and 1 B (B–O–B 120°).", "Another structure of this formula, one from the Materials Project in space group P2_1/c, lies 9 meV per atom below the crystal. That structure has a formation energy of −2.197 eV per atom and 10.5 Å³ per atom, and is listed with 72 atoms in its primitive cell. On its own mesh of k-points, that structure's gap is 4.0 eV in r²SCAN.", "No moments survive from a start with parallel spins.", "The band gap is indirect, from a point near k = (0.23, 1, −0.15) to the zone-boundary point k = (0.5, 0.5, −0.5). The least direct gap lies at the zone-boundary point k = (0.5, 0.5, −0.5). Here k is in the reciprocal axes of the conventional cell.", "Without spin–orbit coupling, a wide gap in r²SCAN of an oxide of Bi is typically within about 10% of the measured edge of absorption."]}, "run_times": {"relaxation_and_ground_state": ["The learned potential PET-MAD, first guess at the structure, which DFT may not use (18 atoms): 16 s on 4 vCPUs (AMD EPYC).", "r²SCAN single point, 2 runs (18 atoms): 11 s (36 k-points) and 21 s (45 k-points, spin-polarised) on 4 vCPUs (Intel Xeon).", "r²SCAN single point (18 atoms, 180 k-points): 10 s on 16 vCPUs (Intel Xeon).", "r²SCAN relaxation (18 atoms, 45 k-points, 11 steps): 13 s on 16 vCPUs (Intel Xeon).", "r²SCAN single point with band energies, 2 runs (18 atoms, 45 k-points): 3 s (bands at 47 k-points) and 11 s (bands at 117 k-points) on 16 vCPUs.", "r²SCAN single point with band energies (18 atoms, 45 k-points, bands at 10 k-points): 11 s on 4 vCPUs (Intel Xeon).", "r²SCAN+SOC single point with band energies, 2 runs (18 atoms, 36 k-points): 5 s (with a search for the band edges over many further k-points) and 17 s (bands at 12 k-points) on 16 vCPUs.", "Together these used 20 vCPU-minutes."]}}